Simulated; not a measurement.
{"material": "amorphous Zr₀.₆Sc₀.₄O₁.₈ on InAs", "family": "amorphous insulators on silicon, germanium and other cubic channels", "design": {"channel": "InAs", "host": "Zr", "guest": "Sc", "share": 0.4, "nitrogen": 0}, "what": "band alignment of amorphous Zr₀.₆Sc₀.₄O₁.₈ and InAs(001), as the mean of 10 stacks", "method": "A stack is periodic, with two abrupt interfaces on InAs(001), and has no native oxide, interlayer, hydrogen or fixed charge. Both of the channel's faces end in In. The insulator has just enough extra anions to take the electrons of the faces' cut bonds. The insulator was melted and quenched between the faces by the learned potential PET-MAD, with every mass set to 25 u, under restraints that keep the channel whole, its back bonds free of anions, the anions apart and the film unpolarised. Then r²SCAN relaxed it for up to about eight steps at one k-point, with the channel's inner planes held, and lined up the two sides by the potentials at their atoms. The insulator's edges are medians over 6 cells of the glass alone, which PET-MAD quenched and r²SCAN relaxed. They are from PBE0 with 1/ε∞ of exact exchange, in one snapshot of PET-MAD's zero-point and 300 K vibrations. The channel's edges are HSE06's at r²SCAN's lattice, with the valence edge raised as spin–orbit coupling raises r²SCAN's. The code is our DFT code, but for the channel's lattice and spin–orbit shift and the glass's ε∞, which are VASP's. The optical permittivity is from r²SCAN in VASP.", "check_against_measurements": {"summary": "This method failed its check, against internal photoemission from one group on 12 channels and photoemission from seven groups on silicon. Between channels, a change in the insulator's conduction edge over the channel's valence edge was 0.68 eV off (root mean square), where 0.5 was allowed and predicting no change gives 0.70. A change of insulator was 0.69 eV off for electrons, against 0.64, and 0.87 for holes, against 0.92. Without silica, both were about twice as far off as predicting no change. Against internal photoemission, the conduction edges of insulators other than silica lay 0.5 eV too low on silicon, on average, and 0.5 eV too high on germanium. Barriers for holes were 0.7 eV too high on average, and Al₂O₃'s and HfO₂'s on silicon 0.9 to 2.3 eV too high. Nine of the alloy channels weren't compared, SiGe among them. The channel's gap, which the barrier for electrons subtracts, is unchecked, as are the density, the permittivity and the bonds.", "properties": {}}, "caveats": ["The potential feels no long-range field, and it sets where the ions near the interface end up, and so the interface's dipole. Melting eight pairs again in r²SCAN moved their mean barriers by up to 0.7 eV, and the standard errors leave that out.", "A stack has a gap if r²SCAN gives it over 0.3 eV at its one k-point. The others are averaged in, and the mean is unsound if they are the majority.", "By our own rule, a cell is partly crystallised if its cations' strongest Bragg peak is over half a perfect crystal's. Glassy ones have 0.15 to 0.4 of it, and some lie between.", "The hybrid's gaps of these glasses can miss those of real films by about 2 eV either way. Silica's is 9.9 eV against a measured 8.9 (Afanas'ev and Stesmans, 2000)."], "percent_of_stacks_with_a_gap": 100.0, "channel_gap_ev": 0.236, "values": {"electron_barrier_ev": 3.135, "hole_barrier_ev": 2.322, "insulator_gap_ev": 5.693, "density_g_cm3": 4.486, "optical_permittivity": 4.206}, "standard_errors_of_sampling": {"electron_barrier_ev": 0.072, "hole_barrier_ev": 0.064, "insulator_gap_ev": 0.095, "density_g_cm3": 0.042, "optical_permittivity": 0.038}, "standard_deviation_between_stacks_ev": 0.147, "with_the_glass_edges_from": {"r2scan": {"electron_barrier_ev": 2.491, "hole_barrier_ev": 1.481}, "hse06": {"electron_barrier_ev": 2.907, "hole_barrier_ev": 2.174}, "dielectric_dependent_pbe0_at_rest": {"electron_barrier_ev": 3.251, "hole_barrier_ev": 2.504}}, "partly_crystallised_but_counted_with_the_rest": {"stacks": "0 of 10", "cells_of_the_glass": "0 of 6"}, "definitions": "The barrier for holes is the channel's valence edge less the insulator's, and that for electrons is the insulator's conduction edge less the channel's. By our own rule, the glass's valence edge passes over one filled level for every 20 anions, which in oxides usually puts it 0.2 to 0.7 eV under the highest, and with nitrogen can put it further. Its conduction edge passes over up to as many empty levels that are spread over fewer than ten atoms.", "run_times": ["r²SCAN and HSE06 on the channel's crystal in our DFT code (8 atoms): 52 s on 16 vCPUs (AMD EPYC).", "melt, quench and vibrations of the glass with PET-MAD, 6 runs (98 atoms): 1,811 to 2,428 s each on 4 vCPUs (AMD EPYC).", "r²SCAN relaxation of the glass in our DFT code, 6 runs (98 atoms): 125 to 551 s each on 16 vCPUs (AMD EPYC, Intel Xeon).", "levels of the glass in our DFT code, once with HSE06 and twice with dielectric-dependent PBE0, 6 runs (98 atoms): 196 to 336 s each on 16 vCPUs (AMD EPYC, Intel Xeon).", "melt and quench of the insulator on the channel with PET-MAD, 10 runs (254 atoms): 724 to 1,426 s each on 16 vCPUs (AMD EPYC, Intel Xeon).", "r²SCAN relaxation of the stack in our DFT code, 10 runs (254 atoms): 342 to 1,064 s each on 16 vCPUs (AMD EPYC, Intel Xeon)."]}